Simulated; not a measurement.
{"series": "Capture at the levels of O_N–v_Ga in wurtzite GaN", "what_changes": "the charge", "about": "These values are gathered from the members' own records, and the series may have further members that aren't given here. A pair of members is compared in the methods that have both. The methods disagree on it if two put it in opposite orders, each by more than any stated margin, and it's otherwise too close to tell if one is within that margin. Signs are counted likewise. A percentage is null where the mean size is within the margin. Agreement between methods doesn't show that they're right.", "quantities": [{"quantity": "the level above the valence band, in eV", "methods_and_checks": ["DFT, in supercells of 120 to 224 sites, with the screened hybrid HSE06, r²SCAN with 1/ε∞ of exact exchange (DD-r²SCAN), the middle-range hybrid HISS and plain r²SCAN. Each has its own band edges and its own curves, along the line between the two charges' minima. A small v is a vacancy. HSE06's levels passed their lab check, missing 55 measured ones, mostly in Si, Ge and GaN, by 0.13 eV on average (10% of the gap), while HISS's and r²SCAN's failed it. HSE06's differences within a host missed by 0.14 eV, nearly their own mean size, its only three in oxides were about 0.4 eV too shallow, and no gate oxide or silicon nitride was checked."], "members": [{"member": "(+1/0)", "note": "Its own record has further notes.", "HSE06": 0.85, "DD-r²SCAN": 1.16, "HISS": 1.35, "r²SCAN": 0.24}, {"member": "(0/-1)", "note": "Its own record has further notes.", "HSE06": 1.43, "DD-r²SCAN": 1.73, "HISS": 1.87, "r²SCAN": 0.98}, {"member": "(-1/-2)", "HSE06": 1.84, "DD-r²SCAN": 2.13, "HISS": 2.28, "r²SCAN": 1.36}], "agreement": {"margin": 0.03, "all methods": {"on_each_member's_sign": {"agree": 3, "disagree": 0}, "on_each_pair's_order": {"agree": 3, "disagree": 0}}, "DD-r²SCAN against HSE06": {"on_each_member's_sign": {"agree": 3, "disagree": 0}, "on_each_pair's_order": {"agree": 3, "disagree": 0}, "mean_difference": 0.3, "mean_absolute_difference_as_percent_of_the_mean_size": 21.8}, "HISS against HSE06": {"on_each_member's_sign": {"agree": 3, "disagree": 0}, "on_each_pair's_order": {"agree": 3, "disagree": 0}, "mean_difference": 0.46, "mean_absolute_difference_as_percent_of_the_mean_size": 33.5, "mean_absolute_difference_in_changes_between_members_as_percent_of_their_mean_size": 6.1}, "r²SCAN against HSE06": {"on_each_member's_sign": {"agree": 3, "disagree": 0}, "on_each_pair's_order": {"agree": 3, "disagree": 0}, "mean_difference": -0.513, "mean_absolute_difference_as_percent_of_the_mean_size": 37.4, "mean_absolute_difference_in_changes_between_members_as_percent_of_their_mean_size": 16.2}}}, {"quantity": "the mean of the two charges' relaxation energies, in eV", "methods_and_checks": ["DFT, in supercells of 120 to 224 sites, with the screened hybrid HSE06, r²SCAN with 1/ε∞ of exact exchange (DD-r²SCAN), the middle-range hybrid HISS and plain r²SCAN. Each has its own band edges and its own curves, along the line between the two charges' minima. A small v is a vacancy. These missed their lab check: 20 in HSE06, mostly in GaN, were too large by 0.17 eV on average (53% of their mean), as an offset and not a factor, though changes within a host were good to 28%."], "members": [{"member": "(+1/0)", "note": "Its own record has further notes. In HSE06, DD-r²SCAN and HISS O_N–v_Ga(0) changes its electronic state on the way to the conduction band, probably as its remaining hole hops to the carrier's atom.", "HISS": 0.73}, {"member": "(0/-1)", "note": "Its own record has further notes.", "HSE06": 0.53, "DD-r²SCAN": 0.61, "HISS": 0.72, "r²SCAN": 0.36}, {"member": "(-1/-2)", "HSE06": 0.61, "DD-r²SCAN": 0.65, "HISS": 0.73, "r²SCAN": 0.42}]}, {"quantity": "the classical barrier to capturing an electron, in eV, where the level is in the gap and the curves give one under 2.5", "methods_and_checks": ["DFT, in supercells of 120 to 224 sites, with the screened hybrid HSE06, r²SCAN with 1/ε∞ of exact exchange (DD-r²SCAN), the middle-range hybrid HISS and plain r²SCAN. Each has its own band edges and its own curves, along the line between the two charges' minima. A small v is a vacancy. These missed their lab check: half of 16 in HSE06 were 0.12 to 2.3 eV where the measured activation energy is under 0.09, so a high one doesn't show that the real capture is slow."], "members": [{"member": "(+1/0)", "note": "Its own record has further notes. HSE06's is 1.1 to 2.2, by whether the extension is straight or follows the carrier's eigenvalue, whose 1.1 is usually the nearer. HISS's rests on an extended curve. In HSE06 and HISS O_N–v_Ga(0) changes its electronic state on the way to the conduction band, probably as its remaining hole hops to the carrier's atom."}, {"member": "(0/-1)", "note": "Its own record has further notes. HSE06's is 0.6 to 1.2, by where the extension begins. DD-r²SCAN's, HISS's and r²SCAN's rest on an extended curve. In HSE06 the range of the electron's barrier includes an extension from a point at which two orbitals seem to mix, which tends to be too high."}, {"member": "(-1/-2)"}]}, {"quantity": "the classical barrier to capturing a hole, in eV, where the level is in the gap and the curves give one under 2.5", "methods_and_checks": ["DFT, in supercells of 120 to 224 sites, with the screened hybrid HSE06, r²SCAN with 1/ε∞ of exact exchange (DD-r²SCAN), the middle-range hybrid HISS and plain r²SCAN. Each has its own band edges and its own curves, along the line between the two charges' minima. A small v is a vacancy. These missed their lab check: half of 16 in HSE06 were 0.12 to 2.3 eV where the measured activation energy is under 0.09, so a high one doesn't show that the real capture is slow."], "members": [{"member": "(+1/0)", "note": "Its own record has further notes. HSE06's rests on an extended curve.", "HSE06": 0.02, "r²SCAN": 0.01}, {"member": "(0/-1)", "note": "Its own record has further notes. HSE06's is 0.7 to 1.1, by where the extension begins. HISS's rests on an extended curve. In HSE06 the carrier moves to other atoms on the way to the valence band, and the curves follow it."}, {"member": "(-1/-2)", "note": "HSE06's, DD-r²SCAN's and HISS's rest on an extended curve."}]}]}